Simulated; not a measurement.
{"formula": "Sr2HoRuO6", "space_group": "P2_1/c", "property": "lattice thermal conductivity", "of": {"temperature_K": 600}, "method": {"name": "the phonons' Boltzmann equation with three-phonon, four-phonon and isotope scattering but none by spins, and wave-like tunnelling between branches, on forces from r²SCAN", "program": "Our DFT code, phono3py 4.13 and FourPhonon 1.3, with our own scripts for the force constants", "known_error": "In our test of r²SCAN near 300 K on 7 crystals with such strongly damped phonons, it was typically a factor of 1.4 from the measured value, and mostly too low. None of those was a metal or a magnet, or held hydrogen."}, "notes": ["The conductivity is a mean over directions, for the perfect lattice as it is at 0 K, whether or not that survives to this temperature.", "The force constants were fitted to the forces in 70 randomly displaced supercells, with Born charges found by perturbation theory in our DFT code with PBEsol+U, on the crystal as relaxed in that, with a U of 3.5 eV on Ru.", "The forces are those of the antiferromagnetic state that was calculated, at 0 K. Heat that the spins carry is left out, and so is their scattering of phonons. That scattering would lower the lattice's part, above all where the spins are disordered. In our test at 300 K, MnF₂, MnO and MnTe, and NiO and Fe₂O₃ with a U, came out at 0.7 to 1.4 times their measured conductivities, but Cr₂O₃ at 3.4 times.", "The strongest bonds set the cubic forces' share, which says little of a loosely held atom.", "The carriers' medians are weighted by the heat that each mode carries, and that of the free path needn't be the product of the other two. These medians follow whichever modes still carry the heat, so more scattering can raise them.", "Branches are counted from the lowest at each wavevector.", "The phonons' mesh has 405 wavevectors, and a listed mode's share of the heat is that of all its equivalent wavevectors together. The modes nearest Γ also stand for the longer waves that the mesh misses, so their shares, and those of the lowest frequencies, depend on the mesh. The four-phonon rates are sampled at random, so the lifetime and share of a mode that is scattered mostly that way can be far off.", "Tunnelling between branches is in the conductivity, and is left out of the shares of the heat and of the medians.", "The 4f levels of Ho, which scatter phonons and hold heat in a real crystal, are left out.", "The heat capacity and the diffusivity too are the vibrations' alone.", "Wavevectors q are in the reciprocal axes of the conventional cell.", "Our tests of these vibrations against measurement had no crystal with a partly filled 4f shell in the core.", "The remaining notes are on the crystal's structure and ground state.", "Ho is calculated as trivalent, with its 4f electrons held in the core, so their moment and levels are left out. Its PAW file is pslibrary's, regenerated with an added f projector that was set by agreement with VASP.", "r²SCAN can choose the wrong magnetic order, or give one to a crystal that really has none."], "caution": "Some of these results are doubtful; see the notes after them.", "structure": {"cell": {"a": 5.757, "b": 5.79, "c": 9.953, "beta": 125.02}, "sites": [["Sr", "4e", 0.2579, 0.0323, 0.7508], ["Ho", "2a", 0, 0, 0], ["Ru", "2d", 0.5, 0, 0.5], ["O", "4e", 0.1955, 0.0161, 0.2659], ["O", "4e", 0.2687, 0.7015, 0.0366], ["O", "4e", 0.3392, 0.2303, 0.038]], "relaxed_in": "r²SCAN", "starting_structure": "a measured one from the Crystallography Open Database"}, "values": {"conductivity_W_per_m_K": 1.8, "conductivity_by_axis_W_per_m_K": {"a": 1.8, "b": 1.8, "c": 1.8}, "principal_conductivities_W_per_m_K": [1.8, 1.8, 2.0], "isotopically_pure_conductivity_W_per_m_K": 1.8, "conductivity_in_100_nm_grains_W_per_m_K": 1.6, "conductivity_by_axis_within_one_100_nm_grain_W_per_m_K": {"a": 1.6, "b": 1.6, "c": 1.6}, "frequency_below_which_heat_is_carried_in_100_nm_grains_cm-1": {"50%": 63, "90%": 210}, "percent_of_heat_by_the_lowest_three_branches_in_100_nm_grains": 60, "lattice_thermal_diffusivity_mm2_per_s": 0.64, "isochoric_heat_capacity_MJ_per_m3_K": 2.88, "heat_carriers": {"median_free_path_nm": 11, "median_speed_km_per_s": 2.8, "median_lifetime_ps": 3.7, "percent_of_heat_capacity_that_carries_half_the_heat": 0.49}, "frequency_below_which_heat_is_carried_cm-1": {"50%": 60, "90%": 185}, "percent_of_heat_by_frequency_cm-1": {"0 to 50": 40, "50 to 100": 31, "100 to 150": 13, "150 to 200": 7, "200 to 250": 2, "250 to 300": 1, "300 to 350": 1, "over 350": 4}, "percent_of_heat_by_branch": {"1": 23, "2": 20, "3": 23, "4": 1, "5": 3, "6": 1, "7 to 60": 29}, "modes_that_carry_the_most_heat": [{"branch": 3, "at": "q = (0, 1/9, 0)", "equivalent_wavevectors": 2, "frequency_cm-1": 38, "speed_km_per_s": 5.7, "lifetime_ps": 11, "percent_of_heat": 3.3}, {"branch": 3, "at": "q = (0, 0, 1/5)", "equivalent_wavevectors": 2, "frequency_cm-1": 53, "speed_km_per_s": 6.1, "lifetime_ps": 7.5, "percent_of_heat": 3.2}, {"branch": 3, "at": "q = (1/9, 0, −1/5)", "equivalent_wavevectors": 2, "frequency_cm-1": 44, "speed_km_per_s": 5.8, "lifetime_ps": 8.7, "percent_of_heat": 3.1}, {"branch": 3, "at": "q = (0, 1/9, 1/5)", "equivalent_wavevectors": 4, "frequency_cm-1": 62, "speed_km_per_s": 5.6, "lifetime_ps": 5.2, "percent_of_heat": 3.0}, {"branch": 3, "at": "q = (1/9, 1/9, −1/5)", "equivalent_wavevectors": 4, "frequency_cm-1": 60, "speed_km_per_s": 5.7, "lifetime_ps": 4.7, "percent_of_heat": 2.8}, {"branch": 3, "at": "q = (1/9, 0, 0)", "equivalent_wavevectors": 2, "frequency_cm-1": 46, "speed_km_per_s": 5.6, "lifetime_ps": 7.8, "percent_of_heat": 2.7}, {"branch": 3, "at": "q = (1/9, 1/9, 0)", "equivalent_wavevectors": 4, "frequency_cm-1": 63, "speed_km_per_s": 5.7, "lifetime_ps": 3.7, "percent_of_heat": 2.2}, {"branch": 2, "at": "q = (0, 1/9, 0)", "equivalent_wavevectors": 2, "frequency_cm-1": 24, "speed_km_per_s": 3.7, "lifetime_ps": 16, "percent_of_heat": 2.1}], "heat_capacity_weighted_anharmonic_linewidth_percent_of_frequency": 6.2, "cubic_forces_at_classical_thermal_displacements_percent_of_harmonic": 21, "four_phonon_percent_of_heat_carrying_phonons_scattering": 17, "tunnelling_percent_of_conductivity": 30}, "ground_state": {"method": "r²SCAN", "program": "our DFT code", "energy_above_hull_meV_per_atom": 0, "magnetic_order_without_4f_moments": "antiferromagnetic"}, "notes_on_the_results": {"notes": ["The direction of the lowest principal value lies 15° from a.", "The conductivity would be 16% higher without four-phonon scattering, and unchanged in the relaxation-time approximation.", "Our own correction for the longest sound waves, which phono3py's mesh samples poorly, gives 12% of the conductivity.", "The grains' walls are taken to scatter every phonon. The conductivity in grains includes 0.55 W/(m K) of tunnelling, which was calculated again with the walls' scattering added to the modes' widths. The values by axis within one grain include tunnelling.", "Tunnelling isn't calculated again for the mean values without four-phonon scattering and with one isotope of each element, but is held at 0.55 W/(m K).", "By the fitted force constants, the lowest optical mode at Γ is 84 cm⁻¹, with 45% of its kinetic energy on Sr, 35% on Ho and 11% on O; and the lowest mode of the waves that double the cell, at q = (0, 0, 1/2), is 58 cm⁻¹, with 37% of its kinetic energy on Sr, 35% on Ho, 15% on O and 14% on Ru. A mode can be low because its atoms are heavy, so these shares needn't show which atom is held most loosely.", "At 600 K its phonons are strongly damped. Heat then also shifts their frequencies, which is left out, and can change the value by a third or more.", "A separate calculation of its harmonic spectrum, by frozen waves, found no imaginary mode at its own wavevectors.", "The remaining notes are on the crystal's structure and ground state.", "Without a U, the gap in r²SCAN of a compound with moments on an open d shell can be several times too narrow.", "The ground state leaves out spin–orbit coupling, which is strong on Ru, and can change or remove the moments, and with them the order and any gap."]}, "run_times": {"this_property": ["Drawing of randomly displaced supercells: 2 s on 4 vCPUs (AMD EPYC).", "Our DFT code, r²SCAN single point, 74 runs (spin-polarised): from 16 s (60 atoms, 6 k-points) to 1.8 min (100 atoms, 6 k-points) on 16 vCPUs, summing to 50 min.", "Our DFT code, PBEsol+U single point (20 atoms, 36 k-points, spin-polarised): 33 s on 4 vCPUs (AMD EPYC).", "Our DFT code, PBEsol+U single point (20 atoms, 150 k-points, spin-polarised): 40 s on 16 vCPUs (AMD EPYC).", "Our DFT code, PBEsol+U relaxation (20 atoms, 36 k-points, spin-polarised, 6 steps): 43 s on 16 vCPUs (Intel Xeon).", "Our DFT code, PBEsol+U single point with band energies, 2 runs (20 atoms, 150 k-points, spin-polarised): 33 s (bands at 29 k-points) and 51 s (bands at 147 k-points) on 16 vCPUs (AMD EPYC).", "Our DFT code, PBEsol+U DFPT permittivity and Born charges with their ground state (20 atoms, 96 k-points, 384-point k-mesh for the field's response in a reduced basis, spin-polarised): 6.2 min on 32 vCPUs (AMD EPYC).", "phono3py and FourPhonon, phonon Boltzmann transport with three-phonon scattering and randomly sampled four-phonon processes, after a fit of force constants to given forces (20 atoms, 405 three-phonon q-points): 6.2 min on 16 vCPUs (AMD EPYC).", "Together these used 19 vCPU-hours."]}}